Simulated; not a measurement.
{"formula": "Hg3SeS2", "space_group": "Cmc2_1", "property": "optical response and colour of a metal", "method": {"name": "r²SCAN+rVV10", "program": "dft", "known_error": "In our tests on 21 metals, its reflectance near 633 nm missed the measured one by 4 percentage points in the median, but by 19 to 28 in copper, TiN and AuAl₂, and in an earlier test by 38 in VN."}, "notes": ["The spectrum is that of independent particles, without local fields or spin–orbit coupling. The free electrons' damping isn't calculated, but taken as 0.1 eV. The transitions between bands are smeared by 0.1 eV, and their lifetimes, which would smooth peaks and dips, are left out.", "A reflectance is a flat surface's at normal incidence, and the colour is that of its mirror reflection in daylight. They and ε are means over polarisations. The film is free-standing and has that mean ε, and the sunlight is AM1.5G. The sphere is far smaller than the wavelength, and a value for a range is a mean over photon energy."], "caution": "Some of these results are doubtful; see the notes after them.", "structure": {"cell": {"a": 12.68, "b": 7.314, "c": 6.909}, "sites": [["Hg", "4a", 0, 0.1765, 0], ["Hg", "8b", 0.1714, 0.338, 0.4805], ["Se", "4a", 0, 0.1703, 0.613], ["S", "8b", 0.1686, 0.3351, 0.1106]], "relaxed_in": "r²SCAN+rVV10", "starting_structure": "a calculated one from the Alexandria database"}, "values": {"unscreened_plasma_energy_of_free_electrons_eV": null, "polarisation_of_plasmon_and_onset": "none, as they are those of the mean ε", "lowest_plasmon_eV": null, "interband_onset_eV": null, "reflectance_percent": {"450 nm": 28, "550 nm": 27, "633 nm": 26, "650 nm": 26}, "permittivity_at_633_nm": {"ε1": 8.4, "ε2": 3.2}, "interband_ε2": {"0.5 eV": 3.9, "0.75 eV": 3.5, "1 eV": 3.2, "1.25 eV": 3.1, "1.5 eV": 3.0, "2 eV": 3.2, "3 eV": 5.2, "5 eV": 4.8}, "colour_CIELAB": {"L*": 59, "a*": -2, "b*": -2, "C*": 2}, "sunlight_absorbed_by_an_opaque_piece_percent": 73, "daylight_through_a_10_nm_film_percent": 61, "width_of_hyperbolic_range_eV": 0.0, "absorption_of_a_small_sphere_in_water_um2_per_um3": {"400 to 700 nm": 7.1, "700 to 1350 nm": 3.0}, "mean_interband_ε2_from_800_to_2500_nm": 3.3}, "ground_state": {"method": "r²SCAN+rVV10", "program": "dft", "energy_above_hull_meV_per_atom": 40, "magnetic_order": "none"}, "notes_on_the_results": {"notes": ["In this method it is a semimetal, whose few free carriers depend on how the Fermi level is smeared. Their plasma energy comes out about 0.2 eV (0.2 along a, 0.2 along b and 0.1 along c), which is too rough to count as a value, and the plasmon gets none either.", "Up to 8 eV, the mean ε₂ of the transitions between bands has local peaks of 8.2 at 3.6 eV and 9.6 at 6.6 eV. It is already over 1 at 0.3 eV, the lowest energy that is looked at, so no onset is given.", "Between 0.5 and 5 eV, a small sphere of it in water absorbs with its most prominent peak at 4.92 eV, where its cross-section for each volume is 51 μm² per μm³ and ε is 0.35 + 4.4i for the polarisation that absorbs most. The sphere's plasmon needs ε₁ near −3.5 and a small ε₂.", "From 7.54 eV to 7.95 eV, ε₁ is negative for one polarisation and positive for another, and that is the widest of several such stretches. But to count as hyperbolic it has to be larger in size than ε₂ in both, and no such range is 0.05 eV wide. Within that stretch it comes nearest at 7.85 eV, where ε is −0.85 + 5.9i along a, −0.79 + 5.9i along b and 1.0 + 6.7i along c.", "The remaining notes are on the crystal's structure and ground state.", "The ground state's bands, in r²SCAN+rVV10, touch or overlap only slightly, and that functional can close a real gap."]}, "run_times": {"this_property": ["r²SCAN+rVV10 single point with independent-particle optics (12 atoms, 200 k-points, 88 empty bands): 14 min on 16 vCPUs (AMD EPYC)."]}}